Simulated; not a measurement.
{"formula": "Sc2PTe2", "space_group": "R-3m", "property": "plasma frequency and Fermi velocity", "method": {"name": "r²SCAN+rVV10", "program": "The DFT code and BoltzTraP2 26.3.1", "known_error": "In our tests on 28 metals, its plasma frequencies missed the measured ones by 13% in the median and were mostly too high, most of all in the magnets Fe and FeSn, at 1.7 and 2.6 times the measured."}, "notes": ["BoltzTraP2 interpolated the bands from 1344 irreducible k-points. The sums over the Fermi surface are at 300 K, without spin–orbit coupling. The plasma frequency is Drude's, unscreened. All electrons are taken to have one mean free path λ, which isn't calculated. Correlations that make electrons heavier are left out."], "structure": {"cell": {"a": 3.801, "c": 30.294}, "sites": [["Sc", "6c", 0, 0, 0.3832], ["P", "3a", 0, 0, 0], ["Te", "6c", 0, 0, 0.2208]], "relaxed_in": "r²SCAN+rVV10", "starting_structure": "a calculated one from the Alexandria database"}, "values": {"plasma_frequency_eV": 3.18, "rms_fermi_velocity_1e5_m_per_s": 4.58, "resistivity_times_mean_free_path_1e-16_ohm_m2": 23.6, "lowest_plasma_frequency_eV": 1.65, "highest_plasma_frequency_eV": 3.71, "resistivity_times_mean_free_path_along_best_axis_1e-16_ohm_m2": 17.4, "resistivity_times_mean_free_path_along_worst_axis_1e-16_ohm_m2": 79.6}, "ground_state": {"method": "r²SCAN+rVV10", "program": "dft", "energy_above_hull_meV_per_atom": 125, "magnetic_order": "none"}, "notes_on_the_results": {"notes": ["The plasma frequency is 3.71 eV in the ab plane and 1.65 along c, with a root mean square of 3.18. On their own k-mesh, these sums have 0.47 states per eV and atom at the Fermi level.", "The resistivity times λ is 17.4 × 10⁻¹⁶ Ω m² in the ab plane and 79.6 along c, with a harmonic mean of 23.6."]}, "run_times": {"this_property": ["r²SCAN+rVV10 single point with band energies (5 atoms, 432 k-points, bands at 80 k-points): 9 s on 4 vCPUs (AMD EPYC).", "r²SCAN+rVV10 single point with band energies, 6 runs (5 atoms, 432 k-points): from 5 s (bands at 198 k-points) to 10 s (bands at 1,344 k-points) on 16 vCPUs (AMD EPYC), summing to 39 s.", "BoltzTraP2, band interpolation and Boltzmann transport, 4 runs (5 atoms, 6 bands): from 8 s (80 irreducible k-points) to 13 s (1,344 irreducible k-points) on 4 vCPUs (Intel Xeon), summing to 41 s.", "Together these used 14 vCPU-minutes."]}}